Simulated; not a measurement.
{"formula": "CsYHgSe3", "space_group": "Cmcm", "property": "band gap under pressure", "method": {"name": "r²SCAN+rVV10, from cells of slightly less and more volume with the shape and atoms relaxed, at 0 K", "program": "dft", "known_error": "In our tests of r²SCAN on nine mostly stiff crystals without moments, the gap's dE/d ln V was on average 1.0 eV from the measured one and its dE/dP 7 meV per GPa, though a soft crystal's error per GPa can be many times that."}, "notes": ["The slopes leave out spin–orbit coupling, which can change them.", "The remaining notes are on the crystal's structure and ground state.", "The gap in r²SCAN+rVV10 is typically 20 to 30% too narrow, by our tests."], "caution": "Some of these results are doubtful; see the notes after them.", "structure": {"cell": {"a": 4.237, "b": 15.836, "c": 11.044}, "sites": [["Cs", "4c", 0, 0.2563, 0.25], ["Y", "4a", 0, 0, 0], ["Hg", "4c", 0, 0.549, 0.25], ["Se", "4c", 0, 0.9401, 0.25], ["Se", "8f", 0, 0.3777, 0.5401]], "relaxed_in": "r²SCAN+rVV10", "starting_structure": "a measured one from the Crystallography Open Database"}, "values": {"gap_slope_with_pressure_meV_per_GPa": 29.9, "gap_slope_with_log_volume_eV": -0.8, "least_direct_gap_slope_with_log_volume_eV": -0.8, "hydrostatic_bulk_modulus_GPa": 26.7}, "ground_state": {"method": "r²SCAN+rVV10", "program": "dft", "energy_above_hull_meV_per_atom": 0, "band_gap_eV": 1.84, "band_gap_with_spin_orbit_eV": 1.76, "magnetic_order": "none"}, "notes_on_the_results": {"notes": ["With 2% less and more volume (steps of 0.02 in ln V), and the shape and atoms relaxed, the pressure changes by +0.56 and −0.51 GPa, which is a bulk modulus of 26.7 GPa. Each 1% of volume changes a by 0.24%, b by 0.55% and c by 0.21%.", "The r²SCAN+rVV10 gap changes by +16 meV when squeezed and by −16 meV when stretched, so dE/d ln V is −0.80 eV and dE/dP is 29.9 meV per GPa.", "The gap stays direct, so the least direct gap has nearly the same slope.", "A slope of under 1 eV in the volume is within the method's error, so even its sign is unsure."]}, "run_times": {"this_property": ["r²SCAN+rVV10 relaxation in a fixed cell, 6 runs (12 atoms, 120 k-points): from 14 s (2 steps) to 25 s (4 steps) on 16 vCPUs (AMD EPYC), summing to 2.0 min.", "r²SCAN+rVV10 single point with band energies, 3 runs (12 atoms, bands at 54 k-points): from 10 s (48 k-points) to 11 s (24 k-points) on 16 vCPUs (AMD EPYC), summing to 31 s.", "Together these used 40 vCPU-minutes."]}}